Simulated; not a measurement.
{"material": "amorphous La₀.₈Zn₀.₂O₁.₄ on GaN", "family": "amorphous insulators on GaN and silicon carbide", "design": {"channel": "GaN", "host": "La", "guest": "Zn", "share": 0.2, "nitrogen": 0}, "what": "one cell of amorphous La₀.₈Zn₀.₂O₁.₄", "formula": "La32Zn8O56", "method": "Quenched from the melt with the learned potential PET-MAD, which also gave the vibrations, and relaxed with its cell in r²SCAN (our DFT code). The gap with vibrations is from one snapshot, so its difference from the gap at rest is noisy. A gap is at Γ. It passes over one filled level for every 20 anions, and up to as many empty ones that are spread over fewer than ten atoms. The optical permittivity is from r²SCAN in VASP.", "check_against_measurements": {"summary": "Barriers for holes were compared with 18 photoemission values from three groups, mostly of simple oxides on GaN. A change of insulator within one group's values was 0.63 eV off, against 1.03 eV for predicting no change, but among the metal oxides alone it was hardly better than predicting no change. Barriers for electrons failed the same check (1.6 eV off, no better than no change), and oxynitrides, the interface's own dipole and the other properties are unchecked.", "properties": {"barrier for holes": {"bar": "missed, with an error in a change of 0.63 eV, where 0.5 was allowed and predicting no change gives 1.03", "least_change_taken_as_resolved": "0.65 eV"}}, "failed": {"barrier for electrons": "an error in a change of 1.63 eV, against a bar of 0.50 and 1.60 for predicting no change"}}, "known_limit": "Against 12 measured cases on GaN and SiC, ten of this method's conduction edges were within about 0.8 eV, as often high as low. MgO's was about 3 eV too low, and that of an oxide of Al and Ti 1.5 eV too high. So a change in the barrier for electrons between insulators was no better than predicting none.", "caveats": ["By our own rule, a cell is partly crystallised if its cations' strongest Bragg peak is over half a perfect crystal's. Glassy ones have 0.15 to 0.4 of it, and some lie between.", "The hybrid's gaps of these glasses can miss those of real films by about 2 eV either way. Silica's is 9.9 eV against a measured 8.9 (Afanas'ev and Stesmans, 2000), and MgO's barriers on GaN are 2.3 eV for holes and 0.1 for electrons, against a measured 1.2 and 2.8 (Supardan and colleagues, 2019)."], "quench_ps": 14.1, "partly_crystallised": false, "density_g_cm3": 5.944, "optical_permittivity_zz": 4.157, "gap_ev": {"r2scan": 3.339, "hse06": 4.341, "dielectric_dependent_pbe0": 4.999, "dielectric_dependent_pbe0_with_vibrations": 4.729}, "cations": {"La": {"anions_around": 6.344, "median_bond_angstrom": 2.469}, "Zn": {"anions_around": 4.125, "median_bond_angstrom": 1.963}}, "largest_force_left_ev_angstrom": 0.03, "structure_from_learned_potential": {"lattice_angstrom": [[11.749, 0.0, 0.0], [0.0, 11.749, 0.0], [0.0, 0.0, 11.749]], "sites_fractional": [["O", 0.1964, 0.5879, 0.1307], ["La", 0.9018, 0.0272, 0.3648], ["Zn", 0.1334, 0.9363, 0.2032], ["O", 0.906, 0.4818, 0.7707], ["La", 0.555, 0.0669, 0.8597], ["La", 0.9033, 0.385, 0.3534], ["O", 0.8335, 0.5154, 0.4935], ["O", 0.1928, 0.5137, 0.6967], ["O", 0.9805, 0.5664, 0.2832], ["O", 0.0917, 0.098, 0.8648], ["La", 0.5147, 0.418, 0.8715], ["O", 0.0491, 0.8184, 0.3023], ["La", 0.1654, 0.5227, 0.3532], ["O", 0.2955, 0.8864, 0.1949], ["La", 0.3826, 0.667, 0.1743], ["La", 0.7302, 0.6166, 0.0606], ["La", 0.266, 0.212, 0.8369], ["O", 0.9409, 0.915, 0.813], ["La", 0.87, 0.0249, 0.9684], ["O", 0.3183, 0.7727, 0.9406], ["Zn", 0.966, 0.6176, 0.8258], ["La", 0.7365, 0.5604, 0.6643], ["O", 0.4918, 0.9647, 0.0259], ["O", 0.7256, 0.0651, 0.7353], ["O", 0.8589, 0.7196, 0.7175], ["Zn", 0.3582, 0.8831, 0.0472], ["O", 0.5655, 0.2209, 0.5188], ["O", 0.0696, 0.3842, 0.4667], ["Zn", 0.1496, 0.6675, 0.6463], ["O", 0.4066, 0.3581, 0.714], ["La", 0.4884, 0.3437, 0.3664], ["O", 0.7154, 0.0204, 0.4818], ["O", 0.088, 0.6648, 0.4957], ["O", 0.3052, 0.667, 0.355], ["O", 0.5508, 0.8767, 0.7399], ["O", 0.5608, 0.485, 0.5335], ["O", 0.6727, 0.3543, 0.7344], ["O", 0.7015, 0.3868, 0.3041], ["La", 0.9097, 0.7069, 0.4249], ["La", 0.8207, 0.3383, 0.8771], ["La", 0.2485, 0.583, 0.8831], ["La", 0.3698, 0.5317, 0.5984], ["O", 0.312, 0.4006, 0.4351], ["O", 0.3347, 0.0233, 0.8249], ["O", 0.7081, 0.7163, 0.5213], ["La", 0.658, 0.9089, 0.1396], ["O", 0.6612, 0.5959, 0.8645], ["La", 0.7562, 0.1953, 0.5982], ["La", 0.6592, 0.582, 0.3753], ["O", 0.2074, 0.3926, 0.9226], ["O", 0.6871, 0.0975, 0.0003], ["O", 0.9319, 0.1647, 0.5039], ["O", 0.0572, 0.9045, 0.059], ["O", 0.2401, 0.1882, 0.0641], ["O", 0.7707, 0.6977, 0.242], ["La", 0.1951, 0.2234, 0.424], ["La", 0.7323, 0.8864, 0.63], ["O", 0.0989, 0.7091, 0.8027], ["O", 0.3003, 0.7232, 0.6005], ["O", 0.9221, 0.8898, 0.5354], ["La", 0.357, 0.8944, 0.6766], ["O", 0.9113, 0.2458, 0.7339], ["O", 0.1014, 0.0704, 0.2963], ["O", 0.8878, 0.2105, 0.2632], ["Zn", 0.8411, 0.7865, 0.8684], ["O", 0.6774, 0.4094, 0.0354], ["La", 0.1487, 0.9119, 0.8823], ["Zn", 0.5436, 0.4431, 0.1267], ["O", 0.8313, 0.9995, 0.1679], ["Zn", 0.9951, 0.8265, 0.6743], ["O", 0.4545, 0.2274, 0.9265], ["O", 0.8891, 0.2248, 0.0214], ["O", 0.3703, 0.9446, 0.4926], ["La", 0.028, 0.7031, 0.1385], ["O", 0.4635, 0.3068, 0.1691], ["La", 0.2214, 0.821, 0.4292], ["O", 0.7314, 0.8454, 0.9661], ["La", 0.5279, 0.7392, 0.8848], ["O", 0.5036, 0.5332, 0.2603], ["O", 0.417, 0.514, 0.0261], ["O", 0.5586, 0.7259, 0.0871], ["O", 0.4235, 0.5913, 0.789], ["La", 0.0203, 0.0808, 0.6743], ["La", 0.0513, 0.1855, 0.1355], ["La", 0.2725, 0.384, 0.1024], ["La", 0.5203, 0.0506, 0.4259], ["O", 0.9093, 0.6604, 0.9785], ["La", 0.0488, 0.3841, 0.6559], ["O", 0.1449, 0.911, 0.6666], ["O", 0.1283, 0.3329, 0.2426], ["O", 0.1623, 0.2141, 0.6356], ["Zn", 0.541, 0.3391, 0.6272], ["La", 0.7217, 0.2209, 0.1576], ["O", 0.3751, 0.1711, 0.3452], ["La", 0.4094, 0.1223, 0.1393], ["O", 0.5866, 0.0757, 0.2401]]}, "structure_after_r2scan": {"lattice_angstrom": [[11.812, -0.223, 0.284], [-0.223, 11.935, -0.174], [0.284, -0.174, 11.633]], "sites_fractional": [["O", 0.1943, 0.5881, 0.0967], ["La", 0.9035, 0.0194, 0.3644], ["Zn", 0.1452, 0.9345, 0.2066], ["O", 0.9108, 0.4779, 0.7742], ["La", 0.5576, 0.0722, 0.8527], ["La", 0.9173, 0.3853, 0.3497], ["O", 0.8305, 0.5118, 0.4839], ["O", 0.1949, 0.5118, 0.689], ["O", 0.013, 0.5627, 0.3064], ["O", 0.0694, 0.093, 0.8993], ["La", 0.5081, 0.4133, 0.8742], ["O", 0.0439, 0.8262, 0.3115], ["La", 0.1699, 0.5373, 0.4095], ["O", 0.3083, 0.9258, 0.1705], ["La", 0.3814, 0.6805, 0.1599], ["La", 0.727, 0.6087, 0.064], ["La", 0.2568, 0.1994, 0.857], ["O", 0.9419, 0.9133, 0.7989], ["La", 0.8564, 0.0659, 0.9099], ["O", 0.3522, 0.7526, 0.9603], ["Zn", 0.9625, 0.6212, 0.8268], ["La", 0.7455, 0.5516, 0.664], ["O", 0.5057, 0.977, 0.0175], ["O", 0.731, 0.06, 0.7272], ["O", 0.8658, 0.7124, 0.7185], ["Zn", 0.3531, 0.9082, 0.005], ["O", 0.5763, 0.2145, 0.5151], ["O", 0.0578, 0.3805, 0.4912], ["Zn", 0.1604, 0.6669, 0.6627], ["O", 0.4119, 0.3573, 0.7114], ["La", 0.4837, 0.3363, 0.3686], ["O", 0.7155, 0.0113, 0.4766], ["O", 0.0733, 0.6886, 0.5287], ["O", 0.2688, 0.6922, 0.3274], ["O", 0.5427, 0.8808, 0.7317], ["O", 0.5668, 0.474, 0.5307], ["O", 0.6764, 0.35, 0.7294], ["O", 0.6998, 0.385, 0.2961], ["La", 0.9078, 0.703, 0.4259], ["La", 0.8052, 0.3452, 0.8884], ["La", 0.2531, 0.5798, 0.8949], ["La", 0.3838, 0.5235, 0.6091], ["O", 0.3092, 0.4011, 0.4341], ["O", 0.3108, 0.9877, 0.862], ["O", 0.7106, 0.7081, 0.5245], ["La", 0.6634, 0.9249, 0.115], ["O", 0.6672, 0.5937, 0.8649], ["La", 0.7656, 0.1905, 0.5971], ["La", 0.6622, 0.57, 0.373], ["O", 0.2153, 0.3833, 0.9202], ["O", 0.6933, 0.1673, 0.9579], ["O", 0.9473, 0.1444, 0.5097], ["O", 0.0785, 0.8683, 0.073], ["O", 0.2329, 0.1936, 0.0691], ["O", 0.8068, 0.6702, 0.2427], ["La", 0.1815, 0.2261, 0.4182], ["La", 0.7297, 0.8813, 0.6272], ["O", 0.109, 0.7014, 0.8213], ["O", 0.3054, 0.7099, 0.5847], ["O", 0.9208, 0.8953, 0.5342], ["La", 0.3556, 0.8745, 0.6814], ["O", 0.9073, 0.2248, 0.7537], ["O", 0.099, 0.069, 0.295], ["O", 0.8783, 0.1994, 0.2812], ["Zn", 0.8412, 0.7944, 0.8732], ["O", 0.6628, 0.416, 0.0364], ["La", 0.1209, 0.9022, 0.89], ["Zn", 0.5274, 0.4462, 0.1332], ["O", 0.833, 0.0297, 0.1124], ["Zn", 0.9944, 0.8119, 0.6547], ["O", 0.4432, 0.2185, 0.9132], ["O", 0.8969, 0.271, 0.0395], ["O", 0.3748, 0.9399, 0.5025], ["La", 0.0291, 0.6915, 0.1473], ["O", 0.4393, 0.3129, 0.1749], ["La", 0.2074, 0.8368, 0.4391], ["O", 0.7169, 0.8844, 0.921], ["La", 0.5426, 0.7411, 0.881], ["O", 0.5013, 0.5481, 0.2632], ["O", 0.4146, 0.513, 0.0307], ["O", 0.5809, 0.7355, 0.0868], ["O", 0.4341, 0.5894, 0.7888], ["La", 0.0275, 0.0651, 0.6641], ["La", 0.0353, 0.1705, 0.1263], ["La", 0.2547, 0.3875, 0.1149], ["La", 0.5216, 0.0493, 0.4241], ["O", 0.8987, 0.6802, 0.9783], ["La", 0.0608, 0.3677, 0.6859], ["O", 0.1474, 0.8998, 0.6523], ["O", 0.1121, 0.3243, 0.2547], ["O", 0.1653, 0.2015, 0.6464], ["Zn", 0.55, 0.3329, 0.6251], ["La", 0.7267, 0.2282, 0.1606], ["O", 0.3718, 0.1655, 0.3549], ["La", 0.3971, 0.1186, 0.1463], ["O", 0.5859, 0.0809, 0.2312]]}, "run_times": ["r²SCAN and HSE06 on the channel's crystal in our DFT code (4 atoms): 11 s on 16 vCPUs (Intel Xeon).", "melt, quench and vibrations of the glass with PET-MAD, 6 runs (96 atoms): 1,725 to 1,817 s each on 4 vCPUs (AMD EPYC).", "r²SCAN relaxation of the glass in our DFT code, 6 runs (96 atoms): 185 to 885 s each on 16 vCPUs (AMD EPYC).", "levels of the glass in our DFT code, once with HSE06 and twice with dielectric-dependent PBE0, 6 runs (96 atoms): 302 to 584 s each on 16 vCPUs (AMD EPYC, Intel Xeon).", "melt and quench of the insulator on the channel with PET-MAD, 10 runs (273 atoms): 921 to 1,652 s each on 16 vCPUs (AMD EPYC, Intel Xeon).", "r²SCAN relaxation of the stack in our DFT code, 10 runs (363 atoms): 417 to 1,070 s each on 16 vCPUs (AMD EPYC, Intel Xeon)."]}